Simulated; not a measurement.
{"material": "ZrO2 with Sr on 3.12% of the cation sites and Ta on 6.25% of the cation sites, stress-free", "series": ["Fluorite oxides with 1 Sr on cation sites and 2 Ta on cation sites, in a cell of 32 formula units, stress-free: the host changes", "ZrO2 with 1 X on cation sites and 2 Ta on cation sites, in a cell of 32 formula units, stress-free: the element X changes", "ZrO2 with n Sr on cation sites and 2n Ta on cation sites, in a cell of 32 formula units, stress-free: the number n changes"], "method": "Plane-wave PAW DFT in our DFT code, with static nuclei, in a neutral periodic cell of 32 formula units, Zr29Ta2SrO64. Structures were searched with the learned potential PET-MAD, which also proposed the steps, and relaxed on r²SCAN+rVV10's forces at the k-point (¼, ¼, ¼). Values in r²SCAN, PBEsol and LDA are each relaxed again in that functional, on its own lattice, and HSE06's are single points on the r²SCAN+rVV10 structures. Energies, gaps and charges are taken on four k-points that include Γ, after a search for lower electronic states, which also tries spin in the main method, and in the others if the gap is narrow. A gap is between the last filled and the first empty level there, a defect's included. The smooth cutoff is centred at 570 eV, or 510 eV in HSE06. The cell's edges are free and its angles held, but for the monoclinic phase's own. The polar phase's long axis is a, its polar and spacer layers alternate along b, and its polar axis is c. Space groups are those of the pure oxides. Each phase was tested for a plateau by relaxing its atoms further, towards 0.001 eV/Å, and then its cell if they moved, and any fall of over 0.5 meV per formula unit was kept. The cations are in one fixed quasi-random arrangement. Coordinations are Hoppe's effective ones, with their weighted bond lengths. The search for the tetragonal phase leans against forms in which Hf and Zr lose their eighth bond, and of two searches for a sevenfold phase, one that keeps it whole is preferred to one that half collapses. Two cells' levels are lined up by the mean electrostatic potential at their O atoms. There is no vibrational, surface or interface energy.", "known_errors": ["The checks against measurements give mean differences, for r²SCAN+rVV10 unless another method is named. Our marks were set beforehand. A value's is in brackets, and changes between compositions or stresses have to be within 50% of their size, with 80% going the right way.", "The polar phase's lattice constants, against measured ones of HfO2 with Ce, Y or Zr and of ZrO2: 0.6% off on 16 values (mark 1%). This met our marks.", "The HSE06 gap, against a film of Hf0.5Zr0.5O2: 6% too high on 1 value (mark 10%). This met our marks.", "The tetragonal phase's energy over the monoclinic's at 0 K, against the heats of that change in hot HfO2 and ZrO2: 28% too high on 2 values (mark 30%); the change is 98% off. This missed our marks.", "Whether the dopants with which one lab found a high remanent polarisation (Y, La, Sr, Ba, Nd, Sm and Er) favour polar over monoclinic HfO2, at 6.25%, more than those with a low one (Al, Ga, In, Mg, Co and Ni): 42 of 42 pairs go the right way. This met our marks. The order within either group wasn't tested.", "Which way HfO2's phases move with more Y, Sr, Ba, Mg or Ce, against experiment: 5 of 6 go the right way. This met our marks. The wrong one is Mg's.", "Other dopants weren't checked, nor the effects of vacancies or strain.", "VASP's r²SCAN+rVV10 differs by 6% on 23 energies (of 36 meV per formula unit on average).", "In undoped crystals, on 33 energies (of 47 meV per formula unit on average), the differences from the RPA are 6% for r²SCAN+rVV10, 33% for r²SCAN, 13% for PBEsol, 35% for LDA and 50% for HSE06.", "A doped cell's stress-free phases are searched twice, the second time harder. So a lower form may remain.", "Another quasi-random arrangement of the dopants changed 84 energies between phases by 24% on average, and 28 meV per formula unit at most."], "energy_over_the_polar_phase_meV_per_formula_unit": {"monoclinic (P2₁/c)": {"r²SCAN+rVV10": -29.1, "r²SCAN": -44.2, "PBEsol": -47.0, "LDA": -34.4, "HSE06": -55.4, "methods_agree_on_the_sign": "yes"}, "antipolar orthorhombic (Pbca)": {"r²SCAN+rVV10": -14.7, "r²SCAN": -10.5, "PBEsol": -11.9, "LDA": -14.2, "HSE06": -7.8, "methods_agree_on_the_sign": "yes"}, "tetragonal (P4₂/nmc)": {"r²SCAN+rVV10": 21.2, "r²SCAN": 23.2, "PBEsol": 21.3, "LDA": -0.7, "HSE06": 25.3, "methods_agree_on_the_sign": "too close to tell"}}, "lowest_of_these": {"r²SCAN+rVV10": "monoclinic", "r²SCAN": "monoclinic", "PBEsol": "monoclinic", "LDA": "monoclinic", "HSE06": "monoclinic"}, "r²SCAN+rVV10_over_the_polar_phase_in_two_other_quasi_random_arrangements_searched_once_meV_per_formula_unit": [{"monoclinic": -29.1, "antipolar": -14.2, "tetragonal": 11.1}, {"monoclinic": -31.0, "antipolar": -12.1, "tetragonal": 19.6}], "changes": {"from": "ZrO2, stress-free", "the monoclinic (P2₁/c) phase's energy over the polar phase's, in meV per formula unit": {"r²SCAN+rVV10": 5.1, "r²SCAN": 6.2, "PBEsol": 5.7, "LDA": 5.1, "HSE06": 7.3, "methods_agree_on_the_sign": "yes"}, "the antipolar orthorhombic (Pbca) phase's energy over the polar phase's, in meV per formula unit": {"r²SCAN+rVV10": -0.9, "r²SCAN": -0.5, "PBEsol": -0.7, "LDA": -1.0, "HSE06": -0.4, "methods_agree_on_the_sign": "too close to tell"}, "the tetragonal (P4₂/nmc) phase's energy over the polar phase's, in meV per formula unit": {"r²SCAN+rVV10": -5.6, "r²SCAN": -7.2, "PBEsol": -4.7, "LDA": -10.8, "HSE06": -6.4, "methods_agree_on_the_sign": "yes"}, "the polar phase's gap, in eV": {"r²SCAN+rVV10": -0.3, "r²SCAN": -0.29, "PBEsol": -0.27, "LDA": -0.31, "HSE06": -0.3, "methods_agree_on_the_sign": "yes"}, "the polar phase's last filled and first empty levels, in eV": {"HSE06": [0.05, -0.25]}}, "phases": {"polar orthorhombic (Pca2₁)": {"search": "PET-MAD relaxed 51 starts, of which 51 kept this phase, and r²SCAN+rVV10 refined 2.", "r²SCAN+rVV10": {"a_b_c_A": [5.277, 5.066, 5.091], "volume_per_cation_site_A3": 34.02, "by_element": {"Ta": {"coordination": 6.7, "bond_A": 2.049, "bader_charge_e": 3.04}, "Zr": {"coordination": 6.7, "bond_A": 2.145, "bader_charge_e": 2.69}, "Sr": {"coordination": 6.9, "bond_A": 2.389, "bader_charge_e": 1.59}, "O": {"coordination": 3.3, "bond_A": 2.138, "bader_charge_e": -1.34}}, "mean_anion_shifts_from_fluorite_A": {"tetragonal_along_a": 0.358, "polar_along_c": 0.289, "antipolar_along_c": 0.283}, "rms_shift_from_the_pure_phase_A": 0.09}, "r²SCAN": {"a_b_c_A": [5.294, 5.077, 5.106]}, "PBEsol": {"a_b_c_A": [5.264, 5.056, 5.08]}, "LDA": {"a_b_c_A": [5.219, 5.021, 5.039]}, "gap_eV": {"r²SCAN+rVV10": 4.1, "r²SCAN": 4.11, "PBEsol": 3.6, "LDA": 3.59, "HSE06": 5.22}}, "monoclinic (P2₁/c)": {"search": "PET-MAD relaxed 51 starts, of which 51 kept this phase, and r²SCAN+rVV10 refined 2.", "r²SCAN+rVV10": {"a_b_c_A": [5.284, 5.131, 5.238], "angles_deg": [90.0, 90.0, 99.0], "volume_per_cation_site_A3": 35.07, "by_element": {"Ta": {"coordination": 6.7, "bond_A": 2.048, "bader_charge_e": 3.04}, "Zr": {"coordination": 6.7, "bond_A": 2.142, "bader_charge_e": 2.68}, "Sr": {"coordination": 6.8, "bond_A": 2.377, "bader_charge_e": 1.58}, "O": {"coordination": 3.4, "bond_A": 2.137, "bader_charge_e": -1.33}}}, "r²SCAN": {"a_b_c_A": [5.329, 5.157, 5.233], "angles_deg": [90.0, 90.0, 99.3]}, "PBEsol": {"a_b_c_A": [5.294, 5.133, 5.218], "angles_deg": [90.0, 90.0, 99.5]}, "LDA": {"a_b_c_A": [5.235, 5.088, 5.188], "angles_deg": [90.0, 90.0, 99.3]}, "gap_eV": {"r²SCAN+rVV10": 4.05, "r²SCAN": 4.03, "PBEsol": 3.5, "LDA": 3.52, "HSE06": 5.14}, "last_filled_and_first_empty_levels'_shifts_from_the_polar_phase_eV": {"HSE06": [-0.03, -0.11]}}, "antipolar orthorhombic (Pbca)": {"search": "PET-MAD relaxed 51 starts, of which 51 kept this phase, and r²SCAN+rVV10 refined 2.", "r²SCAN+rVV10": {"a_b_c_A": [5.263, 5.038, 5.092], "volume_per_cation_site_A3": 33.75, "by_element": {"Ta": {"coordination": 6.7, "bond_A": 2.05, "bader_charge_e": 3.04}, "Zr": {"coordination": 6.8, "bond_A": 2.149, "bader_charge_e": 2.69}, "Sr": {"coordination": 6.9, "bond_A": 2.392, "bader_charge_e": 1.59}, "O": {"coordination": 3.4, "bond_A": 2.141, "bader_charge_e": -1.34}}}, "r²SCAN": {"a_b_c_A": [5.273, 5.051, 5.107]}, "PBEsol": {"a_b_c_A": [5.252, 5.028, 5.08]}, "LDA": {"a_b_c_A": [5.214, 4.992, 5.038]}, "gap_eV": {"r²SCAN+rVV10": 3.99, "r²SCAN": 3.99, "PBEsol": 3.48, "LDA": 3.48, "HSE06": 5.11}, "last_filled_and_first_empty_levels'_shifts_from_the_polar_phase_eV": {"HSE06": [-0.01, -0.12]}}, "tetragonal (P4₂/nmc)": {"search": "PET-MAD relaxed 51 starts, of which 51 kept this phase, and r²SCAN+rVV10 refined 5.", "r²SCAN+rVV10": {"a_b_c_A": [5.21, 5.102, 5.088], "volume_per_cation_site_A3": 33.8, "by_element": {"Ta": {"coordination": 4.9, "bond_A": 1.96, "bader_charge_e": 3.0}, "Zr": {"coordination": 6.7, "bond_A": 2.154, "bader_charge_e": 2.7}, "Sr": {"coordination": 7.9, "bond_A": 2.423, "bader_charge_e": 1.59}, "O": {"coordination": 3.2, "bond_A": 2.143, "bader_charge_e": -1.34}}, "rms_shift_from_the_pure_phase_A": 0.15, "share_of_Hf_and_Zr_with_eight_bonds_of_those_that_vacancies_allow": 0.97}, "r²SCAN": {"a_b_c_A": [5.243, 5.111, 5.103]}, "PBEsol": {"a_b_c_A": [5.186, 5.091, 5.076]}, "LDA": {"a_b_c_A": [5.049, 5.112, 5.048]}, "gap_eV": {"r²SCAN+rVV10": 4.35, "r²SCAN": 4.29, "PBEsol": 3.85, "LDA": 3.96, "HSE06": 5.49}, "last_filled_and_first_empty_levels'_shifts_from_the_polar_phase_eV": {"HSE06": [-0.13, 0.14]}}, "non-polar orthorhombic (Pbcn)": {"search": "PET-MAD relaxed 51 starts, of which 49 kept this phase, and r²SCAN+rVV10 refined 2.", "not_found": "In r²SCAN+rVV10 it relaxed to a structure nearer to the tetragonal phase. It ended 0.15 Å rms from the pure tetragonal phase, with 0 atoms over 0.7 Å from its sites, and 8% of the way to the monoclinic phase. That end lies at +21.2 meV per formula unit from the polar phase."}}, "r²SCAN+rVV10_structure_of_the_polar_phase": {"cell_A": [[10.554, 0.0, 0.0], [0.0, 10.132, 0.0], [0.0, 0.0, 10.182]], "fractional_positions": {"Ta": "0.0172 0.0082 0.0016; 0.5160 0.5133 0.4982", "Zr": "0.0149 0.0103 0.4996; 0.9834 0.2409 0.2483; 0.9812 0.2436 0.7517; 0.0151 0.5091 0.9998; 0.0148 0.5107 0.5021; 0.9857 0.7390 0.2484; 0.9868 0.7410 0.7493; 0.2365 0.0098 0.2506; 0.2338 0.0073 0.7508; 0.2673 0.2409 0.9998; 0.2644 0.2422 0.5051; 0.2325 0.5067 0.7496; 0.2632 0.7390 0.0033; 0.2644 0.7430 0.4987; 0.5158 0.0062 0.9961; 0.5149 0.0114 0.5000; 0.4859 0.2366 0.2440; 0.4846 0.2435 0.7498; 0.5145 0.5096 0.9999; 0.4858 0.7443 0.2513; 0.4824 0.7414 0.7507; 0.7349 0.0063 0.2500; 0.7341 0.0082 0.7489; 0.7640 0.2415 0.9981; 0.7647 0.2422 0.4986; 0.7354 0.5058 0.2500; 0.7339 0.5101 0.7495; 0.7635 0.7411 0.0033; 0.7674 0.7437 0.4994", "Sr": "0.2410 0.5031 0.2533", "O": "0.1328 0.1373 0.1208; 0.1158 0.1474 0.3753; 0.1333 0.1454 0.6292; 0.1069 0.1359 0.8789; 0.0531 0.4000 0.1679; 0.1772 0.4085 0.4628; 0.0577 0.4155 0.6926; 0.1828 0.4081 0.9309; 0.1197 0.6566 0.1175; 0.1106 0.6538 0.3845; 0.1344 0.6460 0.6284; 0.1163 0.6449 0.8737; 0.0610 0.9158 0.1744; 0.1826 0.9139 0.4314; 0.0657 0.9105 0.6811; 0.1791 0.9139 0.9370; 0.3863 0.0892 0.1240; 0.3678 0.1138 0.3751; 0.3837 0.1053 0.6262; 0.3648 0.1069 0.8736; 0.3235 0.3139 0.1721; 0.4337 0.3556 0.4341; 0.3142 0.3352 0.6885; 0.4360 0.3403 0.9287; 0.3952 0.6208 0.1177; 0.3845 0.6134 0.3903; 0.3877 0.6005 0.6258; 0.3631 0.6053 0.8743; 0.3105 0.8363 0.1879; 0.4296 0.8498 0.4280; 0.3142 0.8386 0.6803; 0.4285 0.8427 0.9259; 0.6340 0.1409 0.1242; 0.6170 0.1454 0.3762; 0.6335 0.1451 0.6256; 0.6168 0.1434 0.8743; 0.5639 0.4107 0.1806; 0.6765 0.4149 0.4367; 0.5614 0.4142 0.6719; 0.6824 0.4094 0.9260; 0.6382 0.6420 0.1272; 0.6159 0.6404 0.3780; 0.6313 0.6425 0.6220; 0.6140 0.6443 0.8750; 0.5692 0.9067 0.1758; 0.6804 0.9080 0.4272; 0.5664 0.9090 0.6795; 0.6841 0.9071 0.9277; 0.8882 0.1008 0.1197; 0.8645 0.1056 0.3745; 0.8822 0.1085 0.6249; 0.8679 0.1007 0.8781; 0.8074 0.3318 0.1826; 0.9276 0.3441 0.4269; 0.8120 0.3407 0.6800; 0.9274 0.3404 0.9282; 0.8803 0.6015 0.1264; 0.8644 0.6085 0.3752; 0.8826 0.6080 0.6267; 0.8646 0.6131 0.8758; 0.8162 0.8386 0.1816; 0.9309 0.8451 0.4306; 0.8170 0.8407 0.6810; 0.9376 0.8504 0.9366"}}, "run_times": ["one phase's search with PET-MAD, and its r²SCAN+rVV10 relaxations in our DFT code, 20 runs (96 atoms): 172 to 590 s each on 4 vCPUs (AMD EPYC).", "tighter r²SCAN+rVV10 relaxations of the phases in our DFT code, 12 runs (96 atoms): 48 to 73 s each on 8 vCPUs (AMD EPYC 9755).", "r²SCAN+rVV10 single points in our DFT code, with a search for lower electronic states and Bader charges (96 atoms): 2,164 s on 8 vCPUs (Intel Xeon).", "the phases, bands and saddle relaxed again in r²SCAN, in our DFT code, with steps from PET-MAD (96 atoms): 2,146 s on 8 vCPUs (AMD EPYC).", "tighter r²SCAN relaxations of the phases in our DFT code (96 atoms): 288 s on 8 vCPUs (AMD EPYC 9755).", "r²SCAN single points in our DFT code, with a search for lower electronic states (96 atoms): 927 s on 8 vCPUs (AMD EPYC 9755).", "the phases, bands and saddle relaxed again in PBEsol, in our DFT code, with steps from PET-MAD (96 atoms): 1,757 s on 8 vCPUs (AMD EPYC).", "tighter PBEsol relaxations of the phases in our DFT code (96 atoms): 206 s on 8 vCPUs (AMD EPYC 9755).", "PBEsol single points in our DFT code, with a search for lower electronic states (96 atoms): 205 s on 8 vCPUs (AMD EPYC 9755).", "the phases, bands and saddle relaxed again in LDA, in our DFT code, with steps from PET-MAD (96 atoms): 2,011 s on 8 vCPUs (Intel Xeon).", "tighter LDA relaxations of the phases in our DFT code (96 atoms): 164 s on 8 vCPUs (AMD EPYC 9755).", "LDA single points in our DFT code, with a search for lower electronic states (96 atoms): 205 s on 8 vCPUs (AMD EPYC 9755).", "HSE06 single points in our DFT code, with a search for lower electronic states (96 atoms): 60 s on one H100.", "r²SCAN+rVV10 single points in our DFT code, with a search for lower electronic states, 2 runs (96 atoms): 224 to 225 s each on 8 vCPUs (AMD EPYC 9755)."]}